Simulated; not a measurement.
{"formula": "C23H15BrO", "space_group": "P2_1", "property": "refractive index and optical absorption", "method": {"name": "r²SCAN+rVV10 by independent particles, moved to HSE06's gap, without excitons, local fields, phonons or spin–orbit coupling", "program": "dft", "known_error": "In our tests on three crystals of molecules or rare-gas atoms the refractive index was 6 to 9% too high, partly because their relaxed cells are denser than the measured ones."}, "notes": ["Local fields, which are strong in a molecule or a molecular ion, would lower the index most along its bonds, and can halve the birefringence, though they hardly changed a carbonate's.", "The onsets rest on HSE06's gap, which is too narrow in such crystals, and leave out excitons, which lower a real edge and so take back much of that error, or reverse it. In our two tests, that gap lay 0.3 and 0.4 eV above the measured edge of absorption.", "Coordinates of k are in the reciprocal axes of the conventional cell.", "The remaining notes are on the crystal's structure and ground state.", "In a crystal of molecules, the gap in r²SCAN+rVV10 was typically 35 to 45% narrower than by G₀W₀ in our tests."], "structure": {"cell": {"a": 11.134, "b": 6.162, "c": 12.448, "beta": 113.11}, "sites": [["C", "2a", 0.0024, 0, 0.2799], ["C", "2a", 0.0091, 0.3655, 0.3528], ["C", "2a", 0.0429, 0.0301, 0.5979], ["C", "2a", 0.0643, 0.6729, 0.6932], ["C", "2a", 0.0838, 0.5759, 0.0572], ["C", "2a", 0.1294, 0.0202, 0.2898], ["C", "2a", 0.1379, 0.385, 0.3584], ["C", "2a", 0.1564, 0.9956, 0.5841], ["C", "2a", 0.1975, 0.2159, 0.3268], ["C", "2a", 0.1955, 0.6535, 0.696], ["C", "2a", 0.2251, 0.3257, 0.0202], ["C", "2a", 0.2273, 0.447, 0.9277], ["C", "2a", 0.2311, 0.8043, 0.6277], ["C", "2a", 0.2871, 0.4835, 0.7541], ["C", "2a", 0.2893, 0.368, 0.8561], ["C", "2a", 0.2912, 0.125, 0.0491], ["C", "2a", 0.339, 0.7618, 0.5978], ["C", "2a", 0.3594, 0.0522, 0.9855], ["C", "2a", 0.3625, 0.1724, 0.8899], ["C", "2a", 0.3861, 0.4333, 0.712], ["C", "2a", 0.4088, 0.5749, 0.6323], ["C", "2a", 0.4452, 0.1067, 0.8336], ["C", "2a", 0.4608, 0.2404, 0.7533], ["H", "2a", 0.0138, 0.676, 0.4357], ["H", "2a", 0.0112, 0.5675, 0.9674], ["H", "2a", 0.0462, 0.3458, 0.7467], ["H", "2a", 0.0348, 0.5852, 0.1176], ["H", "2a", 0.1448, 0.7199, 0.0671], ["H", "2a", 0.1774, 0.8826, 0.2695], ["H", "2a", 0.1904, 0.5345, 0.3933], ["H", "2a", 0.1917, 0.112, 0.5381], ["H", "2a", 0.1791, 0.6025, 0.9081], ["H", "2a", 0.2965, 0.2319, 0.3317], ["H", "2a", 0.2893, 0.035, 0.1233], ["H", "2a", 0.3613, 0.877, 0.5423], ["H", "2a", 0.4141, 0.9018, 0.0091], ["H", "2a", 0.4848, 0.5356, 0.6018], ["H", "2a", 0.4999, 0.9567, 0.86], ["O", "2a", 0.161, 0.3843, 0.088], ["Br", "2a", 0.4121, 0.6598, 0.3072]], "relaxed_in": "r²SCAN+rVV10", "starting_structure": "a measured one from the Crystallography Open Database"}, "values": {"refractive_index_at_long_wavelengths": 2.01, "electronic_permittivity": 4.03, "refractive_index_at_589_nm": 2.15, "refractive_index_at_589_nm_by_polarisation": {"at 46° from c": 1.9, "along b": 2.13, "at 23° from a": 2.39}, "birefringence_at_long_wavelengths": 0.42, "birefringence_at_589_nm": 0.493, "abbe_number": 7.9, "onset_of_direct_absorption_at_1_per_μm_eV": 3.17, "onset_above_band_gap_eV": 0.09, "onset_of_direct_absorption_at_10_per_μm_eV": 3.31, "direct_absorption_at_589_nm_per_μm": 0, "efficiency_of_an_ideal_solar_cell_0.5_μm_thick_by_direct_absorption_percent": 2.9}, "ground_state": {"method": "r²SCAN+rVV10", "program": "dft", "energy_above_hull_meV_per_atom": 186, "magnetic_order": "none"}, "notes_on_the_results": {"notes": ["Every transition is moved up by 0.59 eV, which makes the least direct gap 3.17 eV, as in HSE06. The band gap in HSE06 is 3.08 eV, and without phonons nothing is absorbed between the two.", "The transition across r²SCAN+rVV10's least direct gap, at the zone-boundary point k = (0.5, 0, 0), is weak: its Kane energy 2|p|²/m is 0.44 eV, as a mean over polarisations. That is summed over the 2 transitions within about 0.03 eV of the lowest. The first transition at that point whose mean Kane energy is 1 eV or more lies 0.43 eV higher.", "The polarisations' onsets lie close together: their spread, from where one reaches 1 per μm to where all do, is 0.07 eV.", "Up to 10 eV, the mean ε₂, smoothed by 0.1 eV, has peaks of 6.0 at 3.7 eV, 5.8 at 4.6 eV, 1.5 at 6.1 eV and 1.6 at 9.1 eV.", "Sunlight (AM1.5G) offers 1.4 mA/cm² above the band gap of 3.08 eV, of which a film 500 nm thick on a mirror, with no reflection at its front, absorbs 1.1 by direct transitions. With only the radiative loss of a perfect absorber with that gap, a film's efficiency would be 2.9%."]}, "run_times": {"this_property": ["HSE06 single point with band energies (80 atoms, 12 k-points, bands at 7 k-points): 71 s on 32 vCPUs (Intel Xeon).", "r²SCAN+rVV10 single point with independent-particle optics (80 atoms, 24 k-points, 12-point k-mesh for the optics, 311 bands, k·p interpolation between the k-points): 58 s on 16 vCPUs (Intel Xeon).", "r²SCAN+rVV10 single point with independent-particle optics (80 atoms, 24 k-points, 1 k-point for the optics, 111 empty bands): 71 s on 16 vCPUs (Intel Xeon).", "Together these used 72 vCPU-minutes."]}}